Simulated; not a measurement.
{"formula": "CoBr2", "space_group": "P-3m1", "property": "one free layer's structure and bands, and the energy to peel it off the crystal", "method": {"name": "r²SCAN+U+rVV10 (U = 2.3 eV on Co), with HSE06 for the gap that is marked so", "program": "dft", "known_error": "Layers with moments or a Hubbard U are all but untested against measurement, and in our tests of r²SCAN+rVV10 on others its exfoliation energies lay within the wide scatter of measurements for three crystals and 35% under the one measurement for a fourth, the gaps of 11 monolayers were on average a fifth narrower than tunnelling spectra give on a substrate (which itself narrows them), and the ionisation energies of three dichalcogenides were within 0.15 eV of the usual values on a substrate, so that with the narrow gaps their affinities came out 0.4 to 0.6 eV too large, while wide-gap BN's ionisation energy was 1.5 eV too small. Those tests were all without HSE06."}, "notes": ["The layer's gap and levels depend on the Hubbard U, and on the program: in our tests on three such layers, two programs' gaps differed by 0.03 to 0.5 eV.", "The layer's values leave out spin–orbit coupling.", "The free layer keeps the order of spins that it has within the crystal, though the crystal as a whole is antiferromagnetic, and no other was tried.", "The shortest contact between the crystal's layers is Br–Br.", "The layer was relaxed with about 14 Å of vacuum between its images, keeping its symmetry, and wasn't tested for distortions or unstable vibrations. Its cell is converged to about 0.3% by its stress, with any steps made between relaxations in fixed cells.", "The space group and the ground state are the bulk crystal's, as are the sizes of the errors in the later notes, though their warnings about the method hold for the layer too.", "The remaining notes are on the crystal's structure and ground state.", "In our tests on five chlorides and bromides, the gap in r²SCAN with a U was up to 1.5 eV too narrow.", "r²SCAN+U+rVV10 can choose the wrong magnetic order, or give one to a crystal that really has none."], "caution": "Some of these results are doubtful; see the notes after them.", "structure": {"free_layer": {"layer_group_in_its_standard_setting": "p-3m1", "cell": {"a": 3.745, "b": 3.745, "gamma": 120.0}, "columns": ["element", "x", "y", "height_Å", "moment_within_its_sphere_μB"], "atoms": [["Co", 0.0, 0.0, 0.0, 2.67], ["Br", 0.3333, 0.6667, -1.44, 0.11], ["Br", 0.6667, 0.3333, 1.44, 0.11]], "relaxed_in": "r²SCAN+U+rVV10 (U = 2.3 eV on Co)"}, "bulk_crystal": {"cell": {"a": 3.745, "c": 6.101}, "sites": [["Co", "1a", 0, 0, 0], ["Br", "2d", "1/3", "2/3", 0.2356]], "relaxed_in": "r²SCAN+U+rVV10 (U = 2.3 eV on Co)", "starting_structure": "a calculated one from the Materials Project"}}, "values": {"exfoliation_energy_meV_per_Å2": 13.9, "exfoliation_energy_meV_per_atom": 56, "layer_band_gap_eV": 2.65, "layer_gap_is_direct": true, "layer_least_direct_gap_within_one_spin_eV": 3.16, "layer_valence_top_at": "Γ", "layer_conduction_bottom_at": "Γ", "layer_band_gap_hse06_eV": 3.53, "layer_ionisation_energy_eV": 7.05, "layer_electron_affinity_eV": 4.39, "layer_magnetic_order": "ferromagnetic", "layer_net_moment_μB_per_formula_unit": 3.0, "layer_thickness_between_outermost_nuclei_Å": 2.88, "layer_strain_when_freed_percent": 0.0, "layer_spacing_in_the_crystal_Å": 6.1, "shortest_contact_between_layers_Å": 3.88}, "ground_state": {"method": "r²SCAN+U+rVV10", "program": "dft", "energy_above_hull_meV_per_atom": 0, "magnetic_order": "antiferromagnetic"}, "notes_on_the_results": {"notes": ["The edges of the layer's gap belong to opposite spins.", "Where the edges lie is less sure than the gap, since other valleys may come close.", "In HSE06, by the DFT code, at the same positions and without spin–orbit coupling, the layer's gap is 3.53 eV. The crystal's gap in HSE06 is 3.54 eV.", "Its electrons with a Hubbard U keep the orbitals that they fill in the crystal."]}, "run_times": {"this_property": ["r²SCAN+U+rVV10 single point, 6 runs (spin-polarised): from 8 s to 21 s (both of those: 6 atoms, 108 k-points) on 4 vCPUs (AMD EPYC), summing to 82 s.", "r²SCAN+U+rVV10 relaxation in a fixed cell (3 atoms, 36 k-points, spin-polarised, cell with vacuum, 3 steps): 16 s on 4 vCPUs (AMD EPYC).", "r²SCAN+U+rVV10 single point with band energies, 2 runs (3 atoms, 36 k-points, spin-polarised, cell with vacuum): 19 s (bands at 10 k-points) and 22 s (bands at 38 k-points) on 4 vCPUs (AMD EPYC).", "HSE06 single point with band energies, 2 runs (spin-polarised): 9 s (3 atoms, 36 k-points, bands at 2 k-points, cell with vacuum) and 12 s (6 atoms, 72 k-points, bands at 1 k-point) on 16 vCPUs (AMD EPYC).", "Together these used 15 vCPU-minutes."]}}